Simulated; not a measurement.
{"formula": "CaAl2F8", "space_group": "C2/c", "property": "electric field gradients and quadrupole couplings", "method": {"name": "r²SCAN", "program": "dft", "known_error": "In our tests on 74 crystals, 83 quadrupole couplings of various elements lay typically 10% from the measured ones, and within 25% four times in five, though small ones can be far off."}, "notes": ["The gradients are for atoms at rest. Vzz is the tensor's principal value of largest size. A coupling is the size of eQVzz/h, for the isotope's tabulated quadrupole moment Q (Stone, IAEA, INDC(NDS)-0833, 2021). A site's number counts its element's sites in the structure's order.", "The remaining notes are on the crystal's structure and ground state.", "The gap of a halide in r²SCAN is typically 25 to 35% too narrow, by our tests."], "caution": "Some of these results are doubtful; see the notes after them.", "structure": {"cell": {"a": 6.694, "b": 10.812, "c": 7.459, "beta": 91.68}, "sites": [["Ca", "4e", 0, 0.0345, 0.25], ["Al", "4c", 0.25, 0.25, 0], ["Al", "4e", 0, 0.3714, 0.25], ["F", "8f", 0.0374, 0.3518, 0.0103], ["F", "8f", 0.0793, 0.1218, 0.9674], ["F", "8f", 0.1915, 0.4751, 0.2866], ["F", "8f", 0.1925, 0.2387, 0.2417]], "relaxed_in": "r²SCAN", "starting_structure": "a calculated one from the Alexandria database"}, "values": {"sites": {"Ca": {"Vzz_1e21_V_per_m2": -4.14, "asymmetry": 0.06, "isotope": "43Ca", "quadrupole_coupling_size_MHz": 4.08, "highest_NQR_line_MHz": 0.874}, "Al1": {"Vzz_1e21_V_per_m2": 1.79, "asymmetry": 0.28, "Vzz_axis": "at 71° to its shortest bond (to F)", "isotope": "27Al", "quadrupole_coupling_size_MHz": 6.34, "highest_NQR_line_MHz": 1.87}, "Al2": {"Vzz_1e21_V_per_m2": -0.9, "asymmetry": 0.16, "Vzz_axis": "at 41° to its shortest bond (to F)", "isotope": "27Al", "quadrupole_coupling_size_MHz": 3.18, "highest_NQR_line_MHz": 0.95}, "F1": {"Vzz_1e21_V_per_m2": 7.54, "asymmetry": 0.89}, "F2": {"Vzz_1e21_V_per_m2": 7.34, "asymmetry": 0.58}, "F3": {"Vzz_1e21_V_per_m2": 7.8, "asymmetry": 0.11}, "F4": {"Vzz_1e21_V_per_m2": -5.92, "asymmetry": 0.97}}}, "ground_state": {"method": "r²SCAN", "program": "dft", "energy_above_hull_meV_per_atom": 72, "magnetic_order": "none"}, "notes_on_the_results": {"notes": ["By Löwdin's projections, Al1's p orbital along the axis of Vzz holds 0.33 electrons, and the two across it 0.37 each on average; Al2's p orbital along the axis of Vzz holds 0.36 electrons, and the two across it 0.35 each on average. These counts move charge from anions to cations, so they compare only between sites with like neighbours, and to about 0.03 electron. In our tests an imbalance of under 0.2 electron followed the gradient poorly.", "Where the asymmetry is near 1, Vzz's sign and axis say little."]}, "run_times": {"this_property": ["r²SCAN single point with electric field gradients (22 atoms, 144 k-points): 8 s on 16 vCPUs (AMD EPYC).", "r²SCAN single point (22 atoms, 144 k-points): 12 s on 16 vCPUs (AMD EPYC).", "Together these used 5.3 vCPU-minutes."]}}